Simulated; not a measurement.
{"formula": "GaAl3N4", "space_group": "Pmn2_1", "property": "point defect", "of": {"defect": "O on N's site", "site": ["N", "4b", 0.2444, 0.6631, 0.3758]}, "method": {"name": "HSE06 supercell at one k-point, with the atoms held where r²SCAN left them after a search in PBEsol, and corrected for its size", "program": "VASP 6.6.1, with our DFT code for the band gap and the permittivities, and pydefect 0.10.1 for the correction", "known_error": "Twenty donors' levels were 0.13 eV from measured ones on average, but the eight deeper than 0.1 eV were 0.3 off and the worst 1.2."}, "notes": ["Only the nearest neighbours are listed, so longer bonds may be left out.", "The remaining notes are on the crystal's structure and ground state.", "The gap in r²SCAN is typically 20 to 30% too narrow, by our tests."], "caution": "Some of these results are doubtful; see the notes after them.", "structure": {"cell": {"a": 6.248, "b": 5.41, "c": 5.039}, "sites": [["Ga", "2a", 0, 0.1661, 0], ["Al", "2a", 0, 0.8314, 0.4996], ["Al", "4b", 0.2499, 0.3339, 0.4995], ["N", "2a", 0, 0.1651, 0.3899], ["N", "2a", 0, 0.8248, 0.876], ["N", "4b", 0.2444, 0.6631, 0.3758]], "relaxed_in": "r²SCAN", "starting_structure": "a calculated one from the Alexandria database"}, "values": {"host_band_gap_eV": 4.96, "stable_charges": null, "transition_levels": [{"charges": "+1/-1", "above_valence_band_eV": null, "below_conduction_band_eV": null}]}, "ground_state": {"method": "r²SCAN", "program": "our DFT code", "energy_above_hull_meV_per_atom": 2, "magnetic_order": "none"}, "notes_on_the_results": {"notes": ["Charges from +1 to −1 were calculated, in a supercell of 64 atoms whose images lie 9.7 Å apart. There, at one mean-value k-point, away from Γ, VASP relaxed eleven defect structures with PBEsol, and then, with r²SCAN, the best at each charge that the defect held. A relaxation stops, often at its first step in the second functional, once it is predicted to gain under 4 meV more in the first or 8 meV in the second, and that gain is counted. One that runs out of steps may have up to 50 meV left. The size correction (after Kumagai and Oba) uses a static permittivity of 8.1 to 9.4 by axis. Of three sites it is on the one that is lowest at a charge of +1, by 0.03 and 0.05 eV in PBEsol. Its other charges were started only there, and on another site its levels may differ.", "VASP then ran HSE06 on four of the defect's structures and on the perfect cell, with the atoms held. Those are the states that were stable in r²SCAN or might become so, and the hybrid hasn't tested any other charge. The valence-band top is the perfect cell's highest level, moved by r²SCAN's step from its k-point to the true top, and the gap of 5.0 eV is HSE06's by our DFT code.", "As the Fermi level rises through the gap, the defect's charge seems to go from +1 to −1. (+1/−1) isn't settled: at a charge of 0, the study in r²SCAN, with self-interaction taken out, traps its electron, and the hybrid binds it less than that study does, and by under 0.6 eV if at all, on a structure from that study. Whatever that state's energy, the charges +1 and −1 cross 4.36 eV above the valence-band top and 0.60 eV below the conduction-band bottom, so the donor level is at least that deep. The charge of −1 may not be stable at all, since the state at a charge of 0 may lie lower.", "Counting from the valence-band top, the study from r²SCAN's energies, in the same gap, has (+1/0) at 4.00 eV; (0/−1) unsettled at 4.79 eV. That study's energy at a charge of 0 isn't plain r²SCAN's, whose self-interaction tends to spread a carrier. The trapped electron's energy is taken from its orbital, as calculated in the same structure without that carrier. Not all of that study's levels are settled.", "At a charge of +1, it has 3 Al at 1.93 Å and 1 Ga at 2.08 Å, where N had 3 Al at 1.89 Å and 1 Ga at 1.95 Å. At a charge of −1, it has 3 Al at 1.77 to 1.84 Å, where N had 3 Al at 1.89 Å and 1 Ga at 1.95 Å (of which 1 Ga is now 2.74 Å away), and lies 0.9 Å off the site.", "With self-interaction taken out, the study in r²SCAN traps an electron 0.96 eV from the conduction-band bottom, at a charge of 0. Methods can differ by half an eV or more on such a carrier, even on one structure.", "These further numbers aren't settled. A state at a charge of 0 isn't counted, since a carrier is bound less than in r²SCAN with its self-interaction taken out. If it is counted, then by HSE06's own states, at +1, 0 and −1, the metastable (+1/0) lies 0.47 eV below the conduction-band bottom.", "HSE06 often makes so wide a gap too narrow, by a few tenths of an eV or, in the widest, by over 2 eV, so levels may lie further from one edge or both than is given, and one just inside the true gap may be missed."]}, "run_times": {"this_property": ["Our DFT code, r²SCAN single point (16 atoms, 54 k-points): 5 s on 4 vCPUs (AMD EPYC).", "Our DFT code, HSE06 single point (16 atoms, 36 k-points): 19 s on 16 vCPUs (AMD EPYC).", "Our DFT code, r²SCAN single point with band energies (16 atoms, 108 k-points, bands at 4 k-points): 7 s on 4 vCPUs (AMD EPYC).", "Our DFT code, r²SCAN DFPT Γ-point phonons, permittivity and Born charges with their ground state (16 atoms, 54 k-points, further k-points of its own for the field's response): 25 s on 16 vCPUs (AMD EPYC).", "pydefect, finite-size charge corrections, 17 runs: 2 to 3 s each on 4 vCPUs (AMD EPYC), summing to 41 s.", "Its runs, timed or not, include those on the perfect crystal, and the semilocal search for the defect's structures."]}}